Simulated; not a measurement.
{"title": "HCl breaking its H–Cl bond, on bare Ni(111)", "sort": "an etchant's dissociation", "process": "chemical etching, by neutral molecules or atoms in a vacuum, with no ions, light or solvent", "equation": "the surface + HCl(g) → Cl (on 3 Ni) + H (on 3 Ni)", "notation": "A star marks an atom that is bound to the rest of the solid, a dot a dangling bond, and (g) one molecule or atom in the gas.", "surface": "bare Ni(111).", "molecules": ["HCl, hydrogen chloride"], "series": [{"series": "A molecule breaks one of its bonds on a bare surface (the surface: bare Ni(111))", "what_changes": "the etchant", "here": "HCl"}, {"series": "A molecule breaks one of its bonds on a bare surface (the etchant: HCl)", "what_changes": "the surface and its site", "here": "bare Ni(111)"}], "method": {"slab": "The slab was cut from the bulk crystal, with 4 atomic layers. The lowest 2 are held at the bulk's places. For this record DFT relaxed all but the 32 held atoms of the slab's 64 (Ni₆₄), in a periodic cell of 9.80 by 9.80 Å at 120° (0.83 nm²) that is 22.5 Å high.", "dft": "Plane-wave PAW DFT, with a cutoff of 510 eV (around which the plane waves fade out), a 3×3 mesh of k-points shifted from Γ by 0.5 and 0.5 of a step, Gaussian smearing of 0.2 eV and a dipole correction. Each gas is one molecule in a box, at the same cutoff. Structures were converged on r²SCAN+rVV10's own forces, to 0.03 eV/Å unless a doubt says otherwise, by our optimiser, in which a learned potential only chooses the next point. Each energy is then a single point with a search for lower electronic states, magnetic ones included. That search keeps the metal's magnetic order.", "search": "Paths were searched with the potential PET-MAD (PET-MAD-S 1.6, learned from r²SCAN without spin), with D3(BJ) added. From 1 choice of reacting atoms it relaxed 80 poses with the bonds half made, tried to climb from 14 of them to saddles, and drove the bonds from 10 other starts, and found 10 paths, repeats included. One of the lowest paths was then tried in DFT. A lower path, or another reaction altogether, may exist. Any barrier between the gas and the path's start wasn't searched for in DFT. Beside those counts, a second search from 29 new starts, with another learned potential, offered DFT one further path. The lowest product was sought from poses of the whole gas, and then by 381 relaxations in another learned potential, with the fragments set down at random sites or as in like cases' products. DFT relaxed 4 of the forms that those searches gave. The times that are listed leave out those searches' runs on the potentials.", "zero_point_terms": "They are harmonic, from the vibrations of 4 atoms at and around the reacting bonds, with all the others held."}, "known_errors": ["This sort of step hasn't been checked against measurements. Where 17 saddles from the same search were set against experiments, mostly for small molecules on silicon and metals, r²SCAN+rVV10's energy from the gas was off by 0.38 eV on average (70% of their mean size), and too low in 16. In a related check of 14 measured bonds of H, O, Cl and I atoms to metals, r²SCAN+rVV10 overbound by a mean 12% (28% in the four with a halogen), where RPBE erred by 5%.", "In a random 44 steps with a whole barrier, a harder search from another seed moved that by a mean 0.04 eV (3%), and lowered no highest saddle by over 0.05 eV, but in two it found only a barrier 0.3 or 0.5 eV (5 or 48%) higher. Of eight with a partial or stray path, it lowered one by 1.05 eV (75% of those barriers' mean). Of 11 with no barrier, it gave a saddle in one. ", "Energies are electronic ones, extrapolated to no smearing, with no zero-point, thermal or entropy terms and no spin–orbit coupling. They hold for this slab and coverage, and the slab's size wasn't varied for this case."], "reacting_bonds": {"mechanism_searched": "One H–Cl bond parts. The halves were drawn towards open atoms of the surface, but are free to end anywhere, or to part further.", "site_and_mechanism": "with Cl drawn to Ni and H to Ni", "bonds_to_break": ["Cl65–H66"], "pairs_that_the_search_drew_together": ["Ni49–Cl65", "Ni50–H66"]}, "outcome": "No barrier was found along this path. DFT followed it downhill to the reacted state. It starts 0.19 eV below the reactants apart, with the gas's nearest atom 3.0 Å from one of the surface's. The lowest product found is another form of Cl (on 3 Ni) + H (on 3 Ni).", "values": [{"quantity": "barrier from the path's start to its end", "definition": "No saddle was found, in r²SCAN+rVV10. The other methods didn't test that.", "eV": {"r²SCAN+rVV10": 0.0}}, {"quantity": "reaction energy", "definition": "The energy of the path's end less that of the reactants apart. It's negative where the step releases energy. The product is the minimum in which this path ends, and may not be the lowest.", "eV": {"r²SCAN+rVV10": -2.16, "rev-vdW-DF2": -1.76, "RPBE": -1.07}, "zero_point_term_to_add_eV": {"r²SCAN+rVV10": 0.03}}, {"quantity": "reaction energy to the lowest product found", "definition": "The energy of the same bond's splitting, to the lowest product of a separate search over sites and conformers, which a learned potential proposed and DFT relaxed. No path to that product was calculated. This case's series take this value. In it Cl65 is bonded to Ni63, Ni64 and Ni52; H66 is bonded to Ni61, Ni50 and Ni62.", "eV": {"r²SCAN+rVV10": -2.25, "rev-vdW-DF2": -1.85, "RPBE": -1.16}}], "states": {"about": "All of these are r²SCAN+rVV10's, unless a key names another method. An atom's number is its place in the cell, and a bonded neighbour is any atom within about 1.3 times the sum of the covalent radii, which at a saddle can be a mere contact. Energies count from the surface before the step, with any arriving gas far away. Stiff vibrations are the harmonic ones above 1300 cm⁻¹, of the atoms around the reacting bonds alone. Atoms' moments are Hirshfeld's. Where a molecule has no bound empty level, its LUMO is a state of its box. A d band's centre is taken from 10 eV below the Fermi level to 5 eV above. The dipole is the whole cell's, and is positive where its positive end is on top.", "in_order": [{"state": "the surface before the step", "is": "a minimum", "bonded_neighbours_Å": {"Ni49": "9 Ni at 2.44 to 2.45", "Ni50": "9 Ni at 2.44 to 2.45"}, "bader_charges_e": {"Ni49": -0.03, "Ni50": -0.03}, "moments_muB": {"cell": 50.64, "Ni49": 0.81, "Ni50": 0.81}, "work_function_eV": 4.99, "d_band_centres_from_the_fermi_level_eV": {"Ni49": -1.93, "Ni50": -1.93}, "cell's_moment_by_method_muB": {"r²SCAN+rVV10": 50.6, "rev-vdW-DF2": 41.1, "RPBE": 41.9}, "dipole_e_Å": 0.0}, {"state": "the arriving gas", "is": "a molecule of HCl", "lengths_Å": {"Cl65–H66": 1.28}, "stiff_vibrations_per_cm": [2972], "bonded_neighbours_Å": {"Cl65": "H66 1.28", "H66": "Cl65 1.28"}, "bader_charges_e": {"Cl65": -0.29, "H66": 0.29}, "homo_lumo_gap_eV": {"r²SCAN+rVV10": 7.77}}, {"state": "the path's start", "is": "no minimum, but the point from which DFT's free relaxation began, as the potential's search placed it", "energy_eV": -0.19, "lengths_Å": {"Cl65–H66": 1.29, "Ni49–Cl65": 3.87, "Ni50–H66": 3.06}}, {"state": "the path's end", "is": "a minimum", "energy_eV": -2.16, "lengths_Å": {"Cl65–H66": 2.89, "Ni49–Cl65": 2.35, "Ni50–H66": 1.64}, "bonded_neighbours_Å": {"Ni49": "H66 1.75, Cl65 2.35, 9 Ni at 2.45 to 2.53", "Ni50": "H66 1.64, 9 Ni at 2.41 to 2.48", "Cl65": "Ni52 2.25, Ni53 2.30, Ni49 2.35", "H66": "Ni50 1.64, Ni54 1.71, Ni49 1.75"}, "bader_charges_e": {"Ni49": 0.22, "Ni50": 0.04, "Cl65": -0.51, "H66": -0.28, "sum over the atoms from the gas": -0.8}, "moments_muB": {"cell": 50.01, "Ni49": 0.75, "Ni50": 0.6, "Cl65": 0.08, "H66": 0.0}, "work_function_eV": 5.05, "dipole_e_Å": -0.03, "other_bonds_since_the_reactants": "Ni49–H66, Ni52–Cl65, Ni53–Cl65 and Ni54–H66 formed"}]}, "structures": {"about": "Positions in Å of the reacting groups and the atoms that hold them, with the vacuum along +z. The minima and saddles are r²SCAN+rVV10's. The slab is periodic in its plane, so two bonded atoms may be printed a cell apart.", "the path's start": "Ni49 0.01 5.66 11.99; Ni50 -1.22 7.78 11.98; Ni52 1.23 3.53 11.98; Ni53 2.46 5.65 11.99; Ni54 1.23 7.78 11.99; Cl65 -0.57 5.91 15.81; H66 -0.61 6.66 14.77", "the path's end": "Ni49 -0.03 5.67 12.09; Ni50 -1.25 7.80 11.98; Ni52 1.23 3.48 12.01; Ni53 2.51 5.67 12.03; Ni54 1.23 7.82 11.98; Cl65 1.33 4.82 13.81; H66 -0.05 7.21 12.92"}, "run_times": ["search for the step's paths with the learned potential PET-MAD and D3(BJ) (66 atoms): 446 s on 16 vCPUs (AMD EPYC).", "starts for a second search with the learned potential PET-MAD and D3(BJ) (66 atoms): 293 s on 8 vCPUs (AMD EPYC).", "searches for saddles and their ends with a learned potential, and not DFT (66 atoms): 25 s on one shared H100.", "single points on a second search's paths with the learned potential PET-MAD and D3(BJ) (66 atoms): 34 s on 4 vCPUs (AMD EPYC).", "r²SCAN+rVV10 relaxation, with the learned potential PET-MAD choosing the steps, 5 runs (64 to 66 atoms): 530 to 981 s each on 16 vCPUs (AMD EPYC, AMD EPYC 9755, Intel Xeon Platinum 8488C).", "r²SCAN+rVV10 single point, with a search for lower electronic states, 7 runs (64 to 66 atoms): 298 to 655 s each on 16 vCPUs (AMD EPYC, AMD EPYC 9755, Intel Xeon).", "r²SCAN+rVV10 relaxation of a molecule in the DFT code, with the learned potential PET-MAD choosing the steps (2 atoms): 11 s on 8 vCPUs (AMD EPYC).", "r²SCAN+rVV10 single point of a molecule in the DFT code, with a search for lower electronic states (2 atoms): 14 s on 8 vCPUs (AMD EPYC).", "r²SCAN+rVV10 search for saddles and their ends in the DFT code, with the learned potential PET-MAD choosing the steps (66 atoms): 2,204 s on 16 vCPUs (Intel Xeon).", "rev-vdW-DF2 single point, with a search for lower electronic states, 3 runs (64 to 66 atoms): 151 to 304 s each on 16 vCPUs (Intel Xeon, Intel Xeon 6975P-C).", "RPBE single point, with a search for lower electronic states, 3 runs (64 to 66 atoms): 103 to 209 s each on 16 vCPUs (AMD EPYC, AMD EPYC 9755).", "rev-vdW-DF2 single point of a molecule in the DFT code, with a search for lower electronic states (2 atoms): 8 s on 8 vCPUs (AMD EPYC).", "RPBE single point of a molecule in the DFT code, with a search for lower electronic states (2 atoms): 5 s on 8 vCPUs (AMD EPYC).", "r²SCAN+rVV10 force constants by finite differences in the DFT code, 2 runs (64 to 66 atoms): 637 to 1,316 s each on 16 vCPUs (AMD EPYC, Intel Xeon).", "r²SCAN+rVV10 force constants by finite differences in the DFT code (2 atoms): 21 s on 8 vCPUs (AMD EPYC)."]}